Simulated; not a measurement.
{"formula": "Fe4Co8Ga3Si", "space_group": "R-3m", "property": "Bader charges", "method": {"name": "r²SCAN, with Bader's analysis of the density", "program": "our DFT code", "known_error": "In our tests on over 100 crystals, our DFT code's and VASP's mean charges of an element differed by 0.01 e in the median, and by about 0.3 e at most, in perchlorates, where our DFT code's match a calculation with all the electrons."}, "notes": ["Sites are numbered by element in the order of the structure's list, and are given only where an element's atoms differ by 0.05 e or more.", "A Bader charge is not an oxidation state: in a salt it's usually smaller, and in an alloy it also counts how the atoms share the space.", "Our own script averages the atoms' charges, and gives any maximum of the density on a bond between two like atoms of a non-metal or metalloid to those atoms.", "Electrons between the atoms, as in an electride, count as an atom's unless the density has a maximum there.", "The remaining notes are on the crystal's structure and ground state.", "r²SCAN can give a metal moments that are too large, or that the real one lacks, and can choose the wrong order."], "values": {"mean_charges_e": {"Fe": 0.38, "Co": -0.29, "Ga": 0.22, "Si": 0.15}, "charges_of_unlike_sites_e": {"Fe1": 0.41, "Fe2": 0.35}, "mean_basin_volumes_Å3": {"Fe": 10.4, "Co": 11.6, "Ga": 11.5, "Si": 11.7}}, "structure": {"cell": {"a": 3.994, "c": 39.173}, "sites": [["Fe", "6c", 0, 0, 0.125], ["Fe", "6c", 0, 0, 0.3752], ["Co", "6c", 0, 0, 0.063], ["Co", "6c", 0, 0, 0.1861], ["Co", "6c", 0, 0, 0.3124], ["Co", "6c", 0, 0, 0.4395], ["Ga", "3a", 0, 0, 0], ["Ga", "6c", 0, 0, 0.2496], ["Si", "3b", 0, 0, 0.5]], "relaxed_in": "r²SCAN", "starting_structure": "a calculated one from the Materials Project"}, "ground_state": {"method": "r²SCAN", "program": "our DFT code", "energy_above_hull_meV_per_atom": 0, "magnetic_order": "ferromagnetic"}, "run_times": {"this_property": ["Our DFT code, r²SCAN single point with Bader charges (16 atoms, 1,352 k-points, spin-polarised): 2.0 min on 16 vCPUs (AMD EPYC)."]}}